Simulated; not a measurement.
{"formula": "CaLaPd8B2", "space_group": "P6/mmm", "property": "optical response and colour of a metal", "method": {"name": "r²SCAN", "program": "dft", "known_error": "In our tests on 21 metals, its reflectance near 633 nm missed the measured one by 4 percentage points in the median, but by 19 to 28 in copper, TiN and AuAl₂, and in an earlier test by 38 in VN."}, "notes": ["The spectrum is that of independent particles, without local fields or spin–orbit coupling. The free electrons' damping isn't calculated, but taken as 0.1 eV. The transitions between bands are smeared by 0.1 eV, and their lifetimes, which would smooth peaks and dips, are left out.", "A reflectance is a flat surface's at normal incidence, and the colour is that of its mirror reflection in daylight. They and ε are means over polarisations. The film is free-standing and has that mean ε, and the sunlight is AM1.5G. The sphere is far smaller than the wavelength, and a value for a range is a mean over photon energy.", "r²SCAN misplaces the f levels of La, so the transitions from or to them are unreliable.", "The lowest plasmon is taken as the first energy at which ε₁ rises through zero with an ε₂ under 2, or under 5 if that zero is sharp. The strongest peak of energy loss can lie far higher. Over 8 eV ε₁ often grazes zero, so the plasmon can be many eV wide, and another zero could have counted. Its energy hasn't been tested against measurement."], "structure": {"cell": {"a": 5.478, "c": 7.578}, "sites": [["Ca", "1a", 0, 0, 0], ["La", "1b", 0, 0, 0.5], ["Pd", "2c", "1/3", "2/3", 0], ["Pd", "6i", 0.5, 0, 0.3027], ["B", "2d", "1/3", "2/3", 0.5]], "relaxed_in": "r²SCAN", "starting_structure": "a calculated one, made by putting other elements into a structure from the Materials Project or the Crystallography Open Database and relaxing it with the learned potential PET-OMat"}, "values": {"unscreened_plasma_energy_of_free_electrons_eV": 4.08, "least_unscreened_plasma_energy_over_polarisations_eV": 3.54, "polarisation_of_plasmon_and_onset": "along c", "lowest_plasmon_eV": 22.77, "interband_onset_eV": null, "reflectance_percent": {"450 nm": 50, "550 nm": 51, "633 nm": 54, "650 nm": 54}, "permittivity_at_633_nm": {"ε1": -1.9, "ε2": 17}, "interband_ε2": {"0.5 eV": 80, "0.75 eV": 44, "1 eV": 27, "1.25 eV": 21, "1.5 eV": 20, "2 eV": 16, "3 eV": 13, "5 eV": 6.1}, "plasmonic_quality_−ε1/ε2_at_633_nm": 0.11, "colour_CIELAB": {"L*": 77, "a*": 1, "b*": 1, "C*": 2}, "sunlight_absorbed_by_an_opaque_piece_percent": 42, "daylight_through_a_10_nm_film_percent": 27, "width_of_hyperbolic_range_eV": 0.0, "absorption_of_a_small_sphere_in_water_um2_per_um3": {"400 to 700 nm": 17, "700 to 1350 nm": 6.3}, "mean_interband_ε2_from_800_to_2500_nm": 34}, "ground_state": {"method": "r²SCAN", "program": "dft", "energy_above_hull_meV_per_atom": 70, "magnetic_order": "none"}, "notes_on_the_results": {"notes": ["The free electrons' plasma energy is 4.08 eV (3.5 across c and 5.0 along c). The plasmon is given for light polarised along c, where the crystal conducts best. That polarisation's ε₁ first rises through zero at 6.07 eV, but with an ε₂ of 3.7 that is too damped to count as a plasmon. With such a loss a zero counts only if its width is under a fifth of its energy, and this one's width is 2.68 eV. The lowest zero that is sharp, or has little loss, is the plasmon at 22.77 eV. By axis, the lowest plasmons are: 7.39 eV (a zero at 1.23 eV is too damped) across c and none under 8 eV (a zero at 6.07 eV is too damped) along c.", "Up to 8 eV, the mean ε₂ of the transitions between bands has a local peak of 82 at 0.5 eV. For light polarised along c, the ε₂ of the transitions between bands is already over 1 at 0.3 eV, the lowest energy that is looked at, so no onset is given. A clear window, in which it stays under 1 just above the plasmon, is looked for only where the plasmon lies under 5 eV.", "At 633 nm, by axis, ε is 1.9 + 17i across c and −9.5 + 18i along c. Depending on the polarisation, it reflects 49% across c and 64% along c, a contrast of 15 points.", "The absorption of a small sphere of it in water has no strong, clear peak between 0.5 and 5 eV, but rises to 77 μm² per μm³ by 5 eV. The sphere's plasmon needs ε₁ near −3.5 and a small ε₂.", "From 1.23 eV to 2.96 eV, ε₁ is negative for one polarisation and positive for another, and that is the widest of several such stretches. But to count as hyperbolic it has to be larger in size than ε₂ in both, and no such range is 0.05 eV wide. Within that stretch it comes nearest at 1.96 eV, where ε is 1.9 + 17i across c and −9.4 + 17i along c.", "The remaining notes are on the crystal's structure and ground state.", "The crystal lies 70 meV per atom above another structure of this formula, one from OQMD in space group P6/mmm too but with its atoms arranged differently."]}, "run_times": {"this_property": ["r²SCAN single point with independent-particle optics (12 atoms, 384 k-points, 203 bands, k·p interpolation between the k-points): 2.2 min on 4 vCPUs (AMD EPYC)."]}}